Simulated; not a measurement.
{"formula": "Cs2O", "space_group": "R-3m", "property": "point defect", "of": {"defect": "interstitial Cu"}, "method": {"name": "HSE06 supercell at one k-point, with the atoms held where r²SCAN+rVV10 left them after a search in PBEsol, and corrected for its size", "program": "VASP 6.6.1, with our DFT code for the band gap and the permittivities, and pydefect 0.10.1 for the correction"}, "notes": ["Charges from +3 to −1 were calculated, in a supercell of 48 atoms whose images lie 11.5 Å apart. There, at one mean-value k-point, away from Γ, VASP relaxed 18 defect structures with PBEsol, and then, with r²SCAN+rVV10, the best at each charge that the defect held. A relaxation stops, often at its first step in the second functional, once it is predicted to gain under 4 meV more in the first or 8 meV in the second, and that gain is counted. One that runs out of steps may have up to 50 meV left. The size correction (after Kumagai and Oba) uses a static permittivity of 5.5 to 13.6 by axis.", "Where Cu has a partly filled d or f shell, its levels are less sure, since its structures and spins come from semilocal functionals, and a hybrid too can misplace such a shell.", "Each charge's spin was chosen at a k-point that splits degenerate levels, and in PBEsol unless another came close there, so a higher one may be the true one. Only the nearest neighbours are listed, so longer bonds may be left out.", "The remaining notes are on the crystal's structure and ground state.", "The gap in r²SCAN+rVV10 is typically 20 to 30% too narrow, by our tests."], "caution": "Some of these results are doubtful; see the notes after them.", "structure": {"cell": {"a": 4.132, "c": 19.421}, "sites": [["Cs", "6c", 0, 0, 0.2553], ["O", "3a", 0, 0, 0]], "relaxed_in": "r²SCAN+rVV10", "starting_structure": "a measured one from the Crystallography Open Database"}, "values": {"host_band_gap_eV": 2.26, "stable_charges": [2, 1, 0], "transition_levels": [{"charges": "+2/+1", "above_valence_band_eV": 1.15, "below_conduction_band_eV": 1.12}, {"charges": "+1/0", "above_valence_band_eV": null, "below_conduction_band_eV": null}]}, "ground_state": {"method": "r²SCAN+rVV10", "program": "our DFT code", "energy_above_hull_meV_per_atom": 0, "magnetic_order": "none"}, "notes_on_the_results": {"notes": ["VASP then ran HSE06 on six of the defect's structures and on the perfect cell, with the atoms held. Those are the states that were stable in r²SCAN or might become so, with any other spin that lay lowest in PBEsol but that neither of the two could hold, and the hybrid hasn't tested any other charge. The valence-band top is the perfect cell's highest level, moved by r²SCAN's step from its k-point to the true top, and the gap of 2.3 eV is HSE06's by our DFT code.", "A carrier is widely spread in the hybrid. In so small a cell its exchange with itself and the size correction then make its level too deep, so that isn't settled.", "As the Fermi level rises through the gap, the defect's charge goes from +2 to +1, then 0. (+2/+1) lies 1.15 eV above the valence-band top and 1.12 eV below the conduction-band bottom. (+1/0) isn't settled, and came out 1.72 eV above the valence-band top and 0.54 eV below the conduction-band bottom. No negative state was found to be stable in the gap.", "Counting from the valence-band top, the study from r²SCAN+rVV10's energies, in the same gap, has (+3/+2) at 0.00 eV; (+2/+1) at 1.12 eV; (+1/0) shallow, about 0.05 eV from the conduction-band bottom by a hydrogen-like model.", "At a charge of +1, it has 3 O at 1.88 to 2.13 Å, and one Cs atom has moved 0.9 Å away from it. At a charge of 0, with one unpaired electron and 49% of the atoms' spin on five Cs, it has 2 O at 1.81 Å, and one Cs atom has moved 1.2 Å away from it. At a charge of +2, with one unpaired electron and 60% of the atoms' spin on one Cu, it has 3 O at 1.82 to 1.92 Å, and one Cs atom has moved 1.1 Å away from it.", "At a charge of 0 a carrier has a wide orbital, which in so small a cell gains up to 0.09 eV too much by exchange with itself, so it may be bound that much less."], "on_the_method": {"known_error": "This sort of defect wasn't checked systematically, but donors' levels deeper than 0.1 eV were 0.3 eV from measured ones on average, and anion vacancies' 0.5 eV."}}, "run_times": {"this_property": ["Our DFT code, r²SCAN single point, 2 runs (3 atoms): 4 s (108 k-points) and 6 s (500 k-points) on 4 vCPUs (AMD EPYC).", "Our DFT code, r²SCAN single point with band energies, 3 runs (3 atoms, 108 k-points): from 4 s (bands at 11 k-points) to 5 s (bands at 19 k-points) on 4 vCPUs (AMD EPYC), summing to 14 s.", "Our DFT code, HSE06 single point with band energies (3 atoms, 108 k-points, bands at 1 k-point): 6 s on 16 vCPUs (AMD EPYC).", "Our DFT code, r²SCAN single point with band energies (3 atoms, 196 k-points, bands at 4 k-points): 3 s on 4 vCPUs (AMD EPYC 9R45).", "Our DFT code, r²SCAN DFPT Γ-point phonons, permittivity and Born charges with their ground state (3 atoms, 196 k-points, further k-points of its own for the field's response): 29 s on 4 vCPUs (Intel Xeon Platinum 8488C).", "pydefect, finite-size charge corrections, 23 runs: 1 to 3 s each on 4 vCPUs, summing to 46 s.", "Its runs, timed or not, include those on the perfect crystal, and the semilocal search for the defect's structures."]}}